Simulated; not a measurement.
{"series": "Loss of iPr from Sn(iPr)Z3 as a radical, in the gas", "what_changes": "the ligand Z, which stays", "about": "These values are gathered from the members' own records, and the series may have further members that aren't given here. A pair of members is compared in the methods that have both. The methods disagree on it if two put it in opposite orders, each by more than any stated margin, and it's otherwise too close to tell if one is within that margin. Signs are counted likewise. A percentage is null where the mean size is within the margin. Agreement between methods doesn't show that they're right.", "quantities": [{"quantity": "the reaction's enthalpy at 298 K, in kJ/mol", "methods_and_checks": ["Single points, in Gaussian bases, on PBE0-D3(BJ) structures, with shared vibrational and spin–orbit terms. CCSD(T) is in a triple-zeta basis, with MP2's correction to quadruple zeta. A member may never have been made. The check that follows covers only the members that are marked as within it. On 36 measured main-group bond enthalpies (nearly all to H, halogens or alkyls, and none of them to Ga or In), ωB97M-V is off by a mean of 10 kJ/mol (3.1%), and passes the marks that were set beforehand."], "members": [{"member": "SnH3(iPr) (Z = H)", "note": "It's within the check.", "ωB97M-V": 252.7, "PBE0-D3(BJ)": 241.8, "r²SCAN-D4": 223.9, "ωB97M(2)": 261.6, "CCSD(T)": 260.4}, {"member": "SnMe3(iPr) (Z = Me)", "note": "It's within the check.", "ωB97M-V": 259.3, "PBE0-D3(BJ)": 245.9, "r²SCAN-D4": 226.8, "ωB97M(2)": 267.4, "CCSD(T)": 267.4}, {"member": "Sn(iPr)4 (Z = iPr, isopropyl)", "note": "It's within the check.", "ωB97M-V": 256.6, "PBE0-D3(BJ)": 241.5, "r²SCAN-D4": 219.0, "ωB97M(2)": 262.6, "CCSD(T)": 262.0}, {"member": "Sn(iPr)Cl3 (Z = Cl)", "note": "It's within the check.", "ωB97M-V": 261.0, "PBE0-D3(BJ)": 247.7, "r²SCAN-D4": 229.1, "ωB97M(2)": 272.2, "CCSD(T)": 271.9}, {"member": "Sn(iPr)(NMe2)3 (Z = NMe2, dimethylamido)", "note": "It's within the check.", "ωB97M-V": 236.8, "PBE0-D3(BJ)": 210.3, "r²SCAN-D4": 174.9, "ωB97M(2)": 240.6, "CCSD(T)": 239.8}], "agreement": {"margin": 4.0, "all methods": {"on_each_member's_sign": {"agree": 5, "disagree": 0}, "on_each_pair's_order": {"agree": 6, "disagree": 0, "too_close_to_tell": 4}}, "PBE0-D3(BJ) against ωB97M-V": {"on_each_member's_sign": {"agree": 5, "disagree": 0}, "on_each_pair's_order": {"agree": 7, "disagree": 0, "too_close_to_tell": 3}, "mean_difference": -15.8, "mean_absolute_difference_as_percent_of_the_mean_size": 6.3, "mean_absolute_difference_in_changes_between_members_as_percent_of_their_mean_size": 60.0}, "r²SCAN-D4 against ωB97M-V": {"on_each_member's_sign": {"agree": 5, "disagree": 0}, "on_each_pair's_order": {"agree": 6, "disagree": 0, "too_close_to_tell": 4}, "mean_difference": -38.5, "mean_absolute_difference_as_percent_of_the_mean_size": 15.2, "mean_absolute_difference_in_changes_between_members_as_percent_of_their_mean_size": 130.7}, "ωB97M(2) against ωB97M-V": {"on_each_member's_sign": {"agree": 5, "disagree": 0}, "on_each_pair's_order": {"agree": 7, "disagree": 0, "too_close_to_tell": 3}, "mean_difference": 7.6, "mean_absolute_difference_as_percent_of_the_mean_size": 3.0, "mean_absolute_difference_in_changes_between_members_as_percent_of_their_mean_size": 32.2}, "CCSD(T) against ωB97M-V": {"on_each_member's_sign": {"agree": 5, "disagree": 0}, "on_each_pair's_order": {"agree": 7, "disagree": 0, "too_close_to_tell": 3}, "mean_difference": 7.02, "mean_absolute_difference_as_percent_of_the_mean_size": 2.8, "mean_absolute_difference_in_changes_between_members_as_percent_of_their_mean_size": 33.6}}}, {"quantity": "the length of the bond that breaks, in Å", "methods_and_checks": ["Relaxed in PBE0-D3(BJ), in the DFT code. On 33 measured gas-phase bond lengths, PBE0-D3(BJ) is off by a mean of 0.009 Å (0.5%), and passes the marks that were set beforehand."], "members": [{"member": "SnH3(iPr) (Z = H)", "PBE0-D3(BJ)": 2.163}, {"member": "SnMe3(iPr) (Z = Me)", "PBE0-D3(BJ)": 2.17}, {"member": "Sn(iPr)4 (Z = iPr, isopropyl)", "PBE0-D3(BJ)": 2.182}, {"member": "Sn(iPr)Cl3 (Z = Cl)", "PBE0-D3(BJ)": 2.149}, {"member": "Sn(iPr)(NMe2)3 (Z = NMe2, dimethylamido)", "PBE0-D3(BJ)": 2.159}]}]}